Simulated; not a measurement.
{"guest": "Cl", "face": "CsCl-type RuSi(110)", "about": "Cl in place of Ru, from the face inwards. That bears on whether it gathers at the face of a growing film of RuSi, or is buried in it. The face was cut from the crystal with a = 2.93 Å, with Ru and Si outermost.", "method": "Plane-wave PAW DFT in VASP 6.6.1, with its usual datasets at 450 eV. rev-vdW-DF2 made the structures, from the proposals of the learned potential PET-MAD. RPBE, BEEF-vdW and r²SCAN+rVV10 are single points on those, with all lengths scaled to each one's own lattice. The face is an ideal one, in a small cell with no other defect, and energies are electronic unless they say otherwise. The slab is Ru36Si36, 10.4 Å thick with its lowest 24 atoms held, in a cell of 0.73 nm² by 23.9 Å. Its k-mesh is 3×3 for structures and 4×4 shifted for energies, which are extrapolated from a Gaussian smearing of 0.2 eV, and have a dipole correction. The slab's runs have no spin, and each state was tested for a magnet from one start in rev-vdW-DF2. Against rev-vdW-DF2's, lengths are +0.6% in RPBE, +0.3% in BEEF-vdW, -0.6% in r²SCAN+rVV10. The guest is counted from HCl less ½ H2, in the gas, and the atom that it replaces from solid Ru, which needn't be in equilibrium with this compound.", "search": "One Ru atom was replaced in each of 3 of its planes. At each site, PET-MAD relaxed 32 starts up to 1.5 Å off the site, and DFT the lowest one or two that stayed within 2.4 Å of it and left the other atoms on theirs. Any structure in which whole planes of the film had slid was set aside, even if lower, since these values are for the unfaulted film. The guest may be lower between the atoms, on top of the face, or where a neighbour has filled the site, none of which is sought here, and nor is any barrier.", "known_errors": ["Our check against measurements, mostly quoted ones, had only lone atoms in pure metals, with no halogen and only two on a lattice site. It added the interstitials' zero-point energies. For the deepest H's energy against the enthalpy of solution in the bulk, in 14 cases (H), rev-vdW-DF2 was off by a mean 0.11 eV (24% of their mean size), and by 21% in the changes between them, which met our mark. The first figure is 42% in RPBE, 52% in BEEF-vdW and 23% in r²SCAN+rVV10. For the face's state against the deepest, beside the enthalpy of segregation, in 15 cases (C, S, Si and H), rev-vdW-DF2 was off by a mean 0.29 eV (23% of their mean size), and by 56% in the changes between them, which missed our mark. The first figure is 25% in RPBE, 25% in BEEF-vdW and 30% in r²SCAN+rVV10. Those on a lattice site were off by 0.70 eV (50%) and 0.75 eV (79%), against measurements that we had marked beforehand as weak.", "In random samples, the differences between a case's states and tops moved by a mean 0.01 eV (1% of their mean size) and at most 0.10 eV, in 174 cases, with two more k-points each way in rev-vdW-DF2. Lone atoms' formation energies then moved by a mean 0.01 eV (1% of their mean size) and at most 0.14 eV, in 171 cases. The Bader charges' grid wasn't tested.", "Our DFT code, a second code with its own datasets, differed on the energies between states and tops by a mean 0.02 eV (1% of their mean size) and at most 0.14 eV, in 122 cases, and in r²SCAN+rVV10 by a mean 0.02 eV (1% of their mean size) and at most 0.15 eV, in 122 cases. It didn't repeat the formation energies.", "On lattice sites, a larger slab moved those differences in rev-vdW-DF2 by a mean 0.11 eV (13% of their mean size) and at most 0.53 eV, in 18 cases, and the formation energies by a mean 0.09 eV (5% of their mean size) and at most 0.59 eV, in 20 cases.", "Between the atoms, a larger slab moved those differences in rev-vdW-DF2 by a mean 0.08 eV (4% of their mean size) and at most 0.37 eV, in 9 cases, and the formation energies by a mean 0.05 eV (4% of their mean size) and at most 0.20 eV, in 9 cases.", "With three times the starts, on the same potential, 1 of 119 states and 1 of 15 tops were new or over 0.05 eV lower."], "sites": [{"site_under_the_outermost_atoms_Å": 0.2, "outcome": "No minimum was found with the guest on that site. DFT's starts ended 2 with the guest over 2.4 Å from the site."}, {"site_under_the_outermost_atoms_Å": 2.2, "outcome": "No minimum was found with the guest on that site. DFT's starts ended 2 with the guest over 2.4 Å from the site."}, {"site_under_the_outermost_atoms_Å": 4.2, "the_guest_lies": "in the site", "formation_energy_eV": {"rev-vdW-DF2": 5.94, "RPBE": 6.68, "BEEF-vdW": 6.5, "r²SCAN+rVV10": 6.9, "range": "0.96 eV, 15% of their mean size", "signs": "agree"}, "in_rev-vdW-DF2": {"move_off_the_site_Å": 0.75, "height_over_the_clean_face's_outermost_atoms_Å": -3.49, "nearest_neighbours_Å": {"Si": [2.32, 2.32, 2.72, 2.72, 2.73, 2.74], "Ru": [2.46, 2.46]}, "bader_charge_e": -0.79, "largest_move_of_a_film_atom_Å": 0.31, "it_and_its_neighbours_Å": "Cl 0.00 0.00 -3.49; Si 0.54 -1.54 -1.84; Si -0.54 1.54 -1.84; Ru 1.97 0.70 -2.18; Ru -1.97 -0.69 -2.18; Si -1.48 -2.15 -4.24; Si 1.48 2.15 -4.24; Si 2.52 -0.74 -4.24; Si -2.53 0.74 -4.24"}}], "run_times": ["rev-vdW-DF2 single points on a crystal at several volumes in VASP, 2 runs (2 atoms): 370 s each on 16 vCPUs (AMD EPYC).", "RPBE single points on a crystal at several volumes in VASP, 2 runs (2 atoms): 31 to 45 s each on 16 vCPUs (AMD EPYC).", "BEEF-vdW single points on a crystal at several volumes in VASP, 2 runs (2 atoms): 384 to 431 s each on 16 vCPUs (AMD EPYC).", "r²SCAN+rVV10 single points on a crystal at several volumes in VASP, 2 runs (2 atoms): 89 to 132 s each on 16 vCPUs (AMD EPYC).", "a search with the learned potential PET-MAD, 4 runs (72 atoms): 60 to 155 s each on 16 vCPUs (AMD EPYC).", "rev-vdW-DF2 relaxation of a slab in VASP, with the learned potential PET-MAD choosing the steps, 8 runs (72 atoms): 981 to 5,796 s each on 16 vCPUs (AMD EPYC, Intel Xeon).", "rev-vdW-DF2 single point on a slab in VASP, with Bader's charges by critic2, 2 runs (72 atoms): 657 to 823 s each on 16 vCPUs (AMD EPYC).", "RPBE, BEEF-vdW and r²SCAN+rVV10 single points on a slab in VASP, 2 runs (72 atoms): 2,927 to 3,191 s each on 16 vCPUs (AMD EPYC).", "rev-vdW-DF2 test for spin in VASP, 2 runs (72 atoms): 1,904 to 4,299 s each on 16 vCPUs (AMD EPYC).", "rev-vdW-DF2 relaxation of a molecule, and its single points in four functionals, in VASP, 2 runs (2 atoms): 132 to 182 s each on 16 vCPUs (AMD EPYC)."]}